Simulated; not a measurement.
{"formula": "Pd2RhSn", "space_group": "P4/mmm", "property": "electric field gradients and quadrupole couplings", "method": {"name": "r²SCAN", "program": "our DFT code", "known_error": "In our tests on 74 crystals, 83 quadrupole couplings of various elements lay typically 10% from the measured ones, and within 25% four times in five, though small ones can be far off."}, "notes": ["The gradients are for atoms at rest. Vzz is the tensor's principal value of largest size. A coupling is the size of eQVzz/h, for the isotope's tabulated quadrupole moment Q (Stone, IAEA, INDC(NDS)-0833, 2021).", "Spin–orbit coupling is left out, which can move the gradients at and beside Sn. In our tests it moved some heavy elements' by next to nothing, and Bi's in Bi₂Se₃ by over half.", "The gradient at Pd is what is left of large parts that cancel. In our repeats of gradients over 0.3 × 10²¹ V/m² that passed our other checks, our DFT code's and VASP's sizes differed by over a quarter at 3 of 36 sites of Pd and 12 of 55 of Pt."], "caution": "Some of these results are doubtful; see the notes after them.", "structure": {"cell": {"a": 3.923, "c": 4.081}, "sites": [["Pd", "2e", 0, 0.5, 0.5], ["Rh", "1a", 0, 0, 0], ["Sn", "1c", 0.5, 0.5, 0]], "relaxed_in": "r²SCAN", "starting_structure": "a calculated one from the Alexandria database"}, "values": {"sites": {"Pd": {"Vzz_1e21_V_per_m2": -4.73, "asymmetry": 0.31, "Vzz_axis": "at right angles to c", "isotope": "105Pd", "quadrupole_coupling_size_MHz": 75.5, "highest_NQR_line_MHz": 22.3}, "Rh": {"Vzz_1e21_V_per_m2": -6.09, "asymmetry": 0.0}, "Sn": {"Vzz_1e21_V_per_m2": 3.73, "asymmetry": 0.0}}}, "ground_state": {"method": "r²SCAN", "program": "our DFT code", "energy_above_hull_meV_per_atom": 72, "magnetic_order": "none"}, "notes_on_the_results": {"notes": ["By Löwdin's projections, Pd's d orbitals hold 9.30 electrons, and dxy + dx²−y² − (dxz + dyz)/2 − dz² is 0.00, with z along the axis of Vzz. These counts move charge from anions to cations, so they compare only between sites with like neighbours, and to about 0.03 electron. A positive imbalance makes Vzz more positive, but uneven p orbitals, which aren't counted, often outweigh it.", "At Rh and Sn, a coarser mesh of k-points may change the gradient by up to a quarter, or by 0.04 × 10²¹ V/m² where it is small."]}, "run_times": {"this_property": ["Our DFT code, r²SCAN single point with electric field gradients (4 atoms, 15,200 k-points): 11 s on 16 vCPUs (AMD EPYC).", "Our DFT code, r²SCAN single point with electric field gradients (4 atoms, 6,300 k-points): 22 s on 4 vCPUs (AMD EPYC).", "Our DFT code, r²SCAN single point (4 atoms, 3,168 k-points): 17 s on 4 vCPUs (AMD EPYC).", "Together these used 5.5 vCPU-minutes."]}}